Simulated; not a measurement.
{"formula": "Be2Ge2As3P", "space_group": "C2", "property": "point defect", "of": {"defect": "P vacancy"}, "method": {"name": "HSE06 supercell at one k-point, with the atoms held where r²SCAN left them after a search in PBEsol, and corrected for its size", "program": "VASP 6.6.1, with our DFT code for the band gap and the permittivities, and pydefect 0.10.1 for the correction", "known_error": "Seven anion vacancies' levels were 0.5 eV from measured ones on average."}, "notes": ["Charges from +3 to −1 were calculated, in a supercell of 48 atoms whose images lie 10.0 Å apart. There, at one mean-value k-point, away from Γ, VASP relaxed twelve defect structures with PBEsol, and then, with r²SCAN, the best at each charge that the defect held. A relaxation stops, often at its first step in the second functional, once it is predicted to gain under 4 meV more in the first or 8 meV in the second, and that gain is counted. One that runs out of steps may have up to 50 meV left. The size correction (after Kumagai and Oba) uses a static permittivity of 11.7 to 12.0 by axis."], "structure": {"cell": {"a": 11.984, "b": 5.35, "c": 5.342, "beta": 116.46}, "sites": [["Be", "4c", 0.1216, 0, 0.8631], ["Ge", "4c", 0.1235, 0.4864, 0.379], ["As", "2a", 0, 0.7696, 0], ["As", "4c", 0.2501, 0.2428, 0.2199], ["P", "2b", 0, 0.2189, 0.5]], "relaxed_in": "r²SCAN", "starting_structure": "a calculated one from the Open Quantum Materials Database"}, "values": {"host_band_gap_eV": 1.33, "stable_charges": [1, 0, -1], "transition_levels": [{"charges": "+1/0", "above_valence_band_eV": 0.33, "below_conduction_band_eV": 0.99}, {"charges": "0/-1", "above_valence_band_eV": 0.7, "below_conduction_band_eV": 0.62}]}, "ground_state": {"method": "r²SCAN", "program": "our DFT code", "energy_above_hull_meV_per_atom": 3, "magnetic_order": "none"}, "notes_on_the_results": {"notes": ["VASP then ran HSE06 on three of the defect's structures and on the perfect cell, with the atoms held. Those are the states that were stable in r²SCAN or might become so, and the hybrid hasn't tested any other charge. The valence-band top is the perfect cell's highest level, moved by r²SCAN's step from its k-point to the true top, and the gap of 1.3 eV is HSE06's by our DFT code.", "As the Fermi level rises through the gap, the defect's charge goes from +1 to 0, then −1. (+1/0) lies 0.33 eV above the valence-band top and 0.99 eV below the conduction-band bottom. (0/−1) lies 0.70 eV above the valence-band top and 0.62 eV below the conduction-band bottom.", "Counting from the valence-band top, the study from r²SCAN's energies, in the same gap, has (+1/0) at 0.27 eV; (0/−1) at 0.69 eV. Not all of that study's levels are settled.", "At a charge of +1, its 2 nearest Be (at first 2.18 Å away) move about 0.4 Å outwards, and its 2 nearest Ge (at first 2.35 Å away) move about 0.25 Å inwards. At a charge of 0, with one unpaired electron and 65% of the atoms' spin on two Ge and two As, its 2 nearest Be (at first 2.18 Å away) move about 0.3 Å outwards, and its 2 nearest Ge (at first 2.35 Å away) move about 0.3 Å inwards. At a charge of −1, its 2 nearest Be (at first 2.18 Å away) move about 0.25 Å outwards, and its 2 nearest Ge (at first 2.35 Å away) move about 0.35 Å inwards.", "The remaining notes are on the crystal's structure and ground state.", "At its size, the gap in r²SCAN is typically 20 to 40% too narrow, by our tests, and can be under half the real one."]}, "run_times": {"this_property": ["Our DFT code, r²SCAN single point (8 atoms, 60 k-points): 11 s on 4 vCPUs (AMD EPYC).", "Our DFT code, HSE06 single point with band energies (8 atoms, 5×5×5 k-mesh, bands at 3 k-points): 99 s on 16 vCPUs (AMD EPYC).", "Our DFT code, r²SCAN single point with band energies (8 atoms, 135 k-points, bands at 4 k-points): 16 s on 4 vCPUs (AMD EPYC).", "Our DFT code, r²SCAN DFPT Γ-point phonons, permittivity and Born charges with their ground state (8 atoms, 128 k-points, 432-point k-mesh for the density and further k-points of its own for the field's response): 1.8 min on 16 vCPUs (AMD EPYC).", "pydefect, finite-size charge corrections, 13 runs: 2 to 3 s each on 4 vCPUs (AMD EPYC), summing to 28 s.", "Its runs, timed or not, include those on the perfect crystal, and the semilocal search for the defect's structures."]}}